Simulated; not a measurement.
{"formula": "Y3CuZn2", "space_group": "Cmmm", "property": "plasma frequency and Fermi velocity", "method": {"name": "r²SCAN", "program": "The DFT code and BoltzTraP2 26.3.1", "known_error": "In our tests on 28 metals, its plasma frequencies missed the measured ones by 13% in the median and were mostly too high, most of all in the magnets Fe and FeSn, at 1.7 and 2.6 times the measured."}, "notes": ["BoltzTraP2 interpolated the bands from 1782 irreducible k-points. The sums over the Fermi surface are at 300 K, without spin–orbit coupling. The plasma frequency is Drude's, unscreened. All electrons are taken to have one mean free path λ, which isn't calculated. Correlations that make electrons heavier are left out."], "structure": {"cell": {"a": 5.006, "b": 14.984, "c": 3.52}, "sites": [["Y", "2a", 0, 0, 0], ["Y", "4i", 0, 0.3379, 0], ["Cu", "2c", 0.5, 0, 0.5], ["Zn", "4j", 0, 0.1712, 0.5]], "relaxed_in": "r²SCAN", "starting_structure": "a calculated one from the Alexandria database"}, "values": {"plasma_frequency_eV": 3.97, "rms_fermi_velocity_1e5_m_per_s": 4.07, "resistivity_times_mean_free_path_1e-16_ohm_m2": 13.5, "lowest_plasma_frequency_eV": 3.75, "highest_plasma_frequency_eV": 4.16, "resistivity_times_mean_free_path_along_best_axis_1e-16_ohm_m2": 12.5, "resistivity_times_mean_free_path_along_worst_axis_1e-16_ohm_m2": 14.7}, "ground_state": {"method": "r²SCAN", "program": "dft", "energy_above_hull_meV_per_atom": 11, "magnetic_order": "none"}, "notes_on_the_results": {"notes": ["The plasma frequency is 4.16 eV along c, 3.98 along b and 3.75 along a, with a root mean square of 3.97. On their own k-mesh, these sums have 0.80 states per eV and atom at the Fermi level.", "The resistivity times λ is 12.5 × 10⁻¹⁶ Ω m² along c, 13.7 along b and 14.7 along a, with a harmonic mean of 13.5."]}, "run_times": {"this_property": ["r²SCAN single point with band energies (6 atoms, 336 k-points, bands at 112 k-points): 20 s on 4 vCPUs (AMD EPYC).", "r²SCAN single point with band energies, 6 runs (6 atoms, 336 k-points): from 9 s (bands at 288 k-points) to 16 s (bands at 1,782 k-points) on 16 vCPUs (AMD EPYC), summing to 65 s.", "BoltzTraP2, band interpolation and Boltzmann transport, 4 runs (6 atoms, 6 bands): from 5 s (112 irreducible k-points) to 19 s (1,782 irreducible k-points) on 4 vCPUs (AMD EPYC), summing to 35 s.", "Together these used 21 vCPU-minutes."]}}